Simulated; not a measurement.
{"material": "A free film of tetragonal (P4₂/nmc) ZrO2 with (001) faces, 2 layers of cations thick, at its crystal's own lattice, bare", "series": ["A free film of tetragonal (P4₂/nmc) ZrO2 with (001) faces, at its crystal's own lattice, bare. What changes is the thickness.", "A free film of a compound in the phase tetragonal (P4₂/nmc) with (001) faces, 2 layers of cations thick, at its crystal's own lattice, bare. What changes is the compound.", "A free film of ZrO2 with faces that come from the fluorite cube's {100}, 2 layers of cations thick, at its crystal's own lattice, bare. What changes is the phase and its face.", "A free film of tetragonal (P4₂/nmc) ZrO2 with (001) faces, 2 layers of cations thick, bare. What changes is the strain.", "A free film of tetragonal (P4₂/nmc) ZrO2 with (001) faces, 2 layers of cations thick, at its crystal's own lattice, with both faces ended alike. What changes is the ending."], "method": "Plane-wave PAW DFT in VASP 6.6.1, with static nuclei and a 600 eV cutoff, on a neutral periodic film of Zr4O8 with 14 Å of vacuum and a dipole correction. It was cut from the crystal's r²SCAN+rVV10 structure (indexed on a cell of 3.595, 3.595 and 5.204 Å at 90.0°, 90.0° and 90.0°), with a face of 5.084 × 5.084 Å at 90.0°. Energies are on a 2×2 k-mesh that is shifted off Γ. Levels are on a 2×2 one with Γ, which can miss a band's edge, and so are HSE06's energies, as differences from r²SCAN+rVV10's. One-shot HSE06 is HSE06's energy and levels on r²SCAN+rVV10's orbitals, without self-consistency. There is no vibrational energy, substrate or electrode. The learned potential PET-MAD, with an electrostatic term of ours, relaxed 153 arrangements of a face on 1 cut between the layers of cations, with the inside held, and then 10 whole films. With its steps, r²SCAN+rVV10 relaxed 1 structure. No larger cell was searched, and no other phase unless the film fell into it. Every atom was free, with no symmetry. The other functionals' values are single points on that structure and on its crystal's. By our own marks, a film keeps its phase if at most a twentieth of its middle layers' bonds break, as few are new, and as vectors they lie within 0.3 Å of the crystal's on average, and keep 40% of the differences between their lengths. A bond that moves by over 1.2 Å counts as broken.", "known_errors": ["r²SCAN+rVV10's bare surface energies, as means over Wulff shapes, against 17 measured on oxides, nearly all by calorimetry on powders: 28% off on average (our mark is 25%), and 7 are too large in size; the changes between them are 79% off (mark 50%), and 37 of 49 go the right way. This missed our marks. The measurements disagree too: monoclinic ZrO2 has 3.45 J/m² by its heat of solution (Radha et al., 2009), and 1.93 by that of adsorbing water (Drazin and Castro, 2015).", "r²SCAN+rVV10's shifts of the outer atoms, against 18 from diffraction on TiO2, Al2O3, MgO and ZnO: 64% off on average (our mark is 40%), and 12 are too large in size; 16 of 18 have the right sign. This missed our marks.", "The crystals' ionisation energies in HSE06, one-shot or self-consistent, against 9 from photoemission on oxides and GaN: 7% off on average (our mark is 10%), and 3 are too large in size; the changes between them are 71% off (mark 50%), and 24 of 27 go the right way. This missed our marks.", "A search with twice the effort, from another seed, found a lower form, by over 0.02 J/m², in 0 of 40 bare films that keep their phase. The largest gain was 0.00 J/m², or 0% of their mean surface energy.", "The records give the forms so found, but a film with no such start may have missed as much.", "In PBEsol, Quantum ESPRESSO's energies for each area differ from VASP's by 1.1% on average, in 82 of our bare films.", "On average over the 319 of our bare ZrO2 films that had both, one-shot HSE06 differs from self-consistent HSE06 by 0.2% in the energy for each area, +0.05 eV (+0.6%) in the ionisation energy and +0.12 eV (+2.4%) in the gap."], "thickness_at_the_crystal's_density_nm": 0.52, "r²SCAN+rVV10_phase": "Of the 16 bonds that its middle has as cut, it has broken 0, and it has made 0 new. As vectors they lie 0.19 Å from the crystal's, and have 170% of the differences between their lengths. The coordination there is 4.3. So it keeps its phase.", "energies": {"about": "The film's energy over that of its crystal, for the area of its two faces, so it's their mean.", "surface_energy_J_per_m2": {"r²SCAN+rVV10": 1.526, "r²SCAN": 1.29, "PBEsol": 1.248, "LDA": 1.534, "one-shot HSE06": 1.161, "HSE06": 1.164, "spread_as_percent_of_the_main_value": 24}, "the_compound's_usual_phase": "monoclinic (P2₁/c)", "the_film's_energy_over_that_phase's_crystal_meV_per_cation": {"r²SCAN+rVV10": 1291.8, "r²SCAN": 1120.1, "PBEsol": 1085.0, "LDA": 1291.7, "one-shot HSE06": 1033.0, "HSE06": 1034.3}, "its_own_crystal's_part_of_that_meV_per_cation": {"r²SCAN+rVV10": 60.9, "r²SCAN": 79.8, "PBEsol": 78.7, "LDA": 54.7, "one-shot HSE06": 96.6, "HSE06": 95.3}}, "r²SCAN+rVV10_stress": {"about": "The film's stress beyond its crystal's, as the mean of its two faces. It's positive where a face would shrink, and x is along the cell's first axis.", "surface_stress_N_per_m": {"xx": 1.55, "yy": 1.55, "xy": -5.73}}, "levels_eV": {"the_top's_vacuum_over_the_bottom's": {"r²SCAN+rVV10": 0.0, "r²SCAN": 0.0, "PBEsol": 0.0, "LDA": 0.0, "HSE06": 0.0}, "about_the_edges": "Against the vacuum beside each face. The film's own edges are its last filled and first empty levels, wherever in the film they lie. The crystal's edges are those of the bulk, placed by the mean potential at the middle layers' cations, so they leave out surface states and confinement.", "the_film's_own_edges": {"r²SCAN+rVV10": {"top": {"ionisation_energy": 7.62, "electron_affinity": 3.44}, "bottom": {"ionisation_energy": 7.62, "electron_affinity": 3.44}, "gap": 4.18}, "one-shot HSE06": {"top": {"ionisation_energy": 8.39, "electron_affinity": 3.0}, "bottom": {"ionisation_energy": 8.39, "electron_affinity": 3.0}, "gap": 5.38}, "HSE06": {"top": {"ionisation_energy": 8.35, "electron_affinity": 3.08}, "bottom": {"ionisation_energy": 8.35, "electron_affinity": 3.08}, "gap": 5.27}}, "the_crystal's_edges": {"r²SCAN+rVV10": {"top": {"ionisation_energy": 7.46, "electron_affinity": 2.88}, "bottom": {"ionisation_energy": 7.46, "electron_affinity": 2.88}, "gap": 4.58}, "one-shot HSE06": {"top": {"ionisation_energy": 8.2, "electron_affinity": 2.39}, "bottom": {"ionisation_energy": 8.2, "electron_affinity": 2.4}, "gap": 5.8}, "HSE06": {"top": {"ionisation_energy": 8.18, "electron_affinity": 2.47}, "bottom": {"ionisation_energy": 8.18, "electron_affinity": 2.47}, "gap": 5.71}}}, "r²SCAN+rVV10_structure": {"about": "Coordinations are Hoppe's effective ones, with their weighted bond lengths. An anion's charge is Bader's, with its hydrogens'. A face's anions are those down to 1.2 Å under its outer layer of cations.", "space_group_within_0.05_A": "P2_1/m", "its_cut_leaves_two_like_faces": true, "the_crystal": {"coordination": 6.7, "bond_A": 2.156, "bader_charge_e": 2.69, "anions": ["8 O on 4 cations at 2.23 Å, -1.34 e"]}, "layers_of_cations_from_the_top": {"coordination": [4.3, 4.3], "bond_A": [2.027, 2.027], "bader_charge_e": [2.6, 2.6]}, "spacings_between_them_A": [2.672], "their_changes_from_the_crystal's_percent": [2.7], "each_face's_anions_and_any_foreign_ones_inside": {"top": ["4 O on 2 cations at 2.01 Å, -1.30 e"], "bottom": ["4 O on 2 cations at 2.01 Å, -1.30 e"]}, "cell_A": [[5.084, 0.0, 0.0], [0.0, 5.084, 0.0], [0.0, 0.0, 18.5]], "fractional_positions": {"O": "0.7547 0.2455 0.6218; 0.2546 0.7458 0.6217; 0.7526 0.7475 0.5240; 0.2526 0.2481 0.5240; 0.7488 0.2514 0.4760; 0.2482 0.7523 0.4759; 0.7459 0.7540 0.3782; 0.2461 0.2544 0.3782", "Zr": "0.5055 0.4949 0.5723; 0.0054 0.9949 0.5721; 0.9952 0.5052 0.4278; 0.4952 0.0052 0.4278"}}, "run_times": ["a crystal's r²SCAN+rVV10 relaxation in VASP, with steps from PET-MAD, 10 runs (12 to 24 atoms): 274 to 1,537 s each on 16 vCPUs (AMD EPYC, Intel Xeon).", "a search of the faces with the learned potential PET-MAD, 2 runs (12 atoms): 116 to 153 s each on 16 vCPUs (AMD EPYC, Intel Xeon).", "a film's r²SCAN+rVV10 relaxation in VASP, with steps from PET-MAD (12 atoms): 187 s on 8 vCPUs (AMD EPYC).", "a film's single points in VASP, in r²SCAN+rVV10, r²SCAN, PBEsol and the LDA, with Bader's charges by critic2 (12 atoms): 195 s on 8 vCPUs (AMD EPYC).", "a film's one-shot HSE06 single point in VASP, after one in r²SCAN+rVV10 (12 atoms): 84 s on 16 vCPUs (AMD EPYC).", "a film's HSE06 single point in VASP, after one in r²SCAN+rVV10 (12 atoms): 277 s on 16 vCPUs (AMD EPYC).", "a crystal's single points in VASP, in r²SCAN+rVV10, r²SCAN, PBEsol and the LDA, with Bader's charges by critic2 (12 atoms): 151 s on 8 vCPUs (AMD EPYC).", "a crystal's one-shot HSE06 single point in VASP, after one in r²SCAN+rVV10, 3 runs (12 atoms): 97 to 197 s each on 8 vCPUs (AMD EPYC).", "a crystal's HSE06 single point in VASP, after one in r²SCAN+rVV10 (12 atoms): 714 s on 16 vCPUs (AMD EPYC).", "a crystal's single points in VASP, in r²SCAN+rVV10, r²SCAN, PBEsol and the LDA, with Bader's charges by critic2, 2 runs (12 atoms): 155 to 179 s each on 16 vCPUs (AMD EPYC).", "a crystal's HSE06 single point in VASP, after one in r²SCAN+rVV10, 2 runs (12 atoms): 952 to 1,148 s each on 32 vCPUs (AMD EPYC).", "a crystal's r²SCAN+rVV10 relaxation in VASP, with steps from PET-MAD, 2 runs (12 atoms): 330 to 446 s each on 8 vCPUs (Intel Xeon)."]}